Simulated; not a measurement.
{"formula": "ScAuGe", "space_group": "P6_3mc", "property": "Seebeck coefficient against doping and temperature", "of": {"carriers": "holes"}, "method": {"name": "Boltzmann equation at a constant relaxation time, on r²SCAN's bands with spin–orbit coupling", "program": "The DFT code and BoltzTraP2 26.3.1", "known_error": "In our tests on six undoped semimetals at 300 K, it had the wrong sign in four, and missed the measured coefficients by 9 to 177 μV/K. In later tests with the DFT code on ScAs and WSi₂, whose bands overlap by over 1 eV, it had the right signs, and missed their small coefficients by up to 7 μV/K. Our only test on a doped crystal whose bands overlap by over 0.1 eV in r²SCAN was Cu₃SbSe₄, which is really a semiconductor, and there it missed measured coefficients by up to 340 μV/K."}, "notes": ["BoltzTraP2 interpolated the bands from 679 k-points that symmetry leaves distinct, and misses further points near the edges by about 2 meV.", "Each mass is that of one parabolic band with as many holes and the same conductivity or Seebeck coefficient. Those are of the holes alone, and count the undoped crystal's own among them.", "The values without an axis are for grains of all orientations side by side.", "While one sign of carrier conducts, the coefficient depends on how the relaxation time changes with energy, and not on its length. The second set of values has scattering in proportion to the density of states, which in doped crystals missed measurements by more, nearly always falling short, and sometimes had the wrong sign. Among undoped semimetals it had the measured sign in CoSi, NbP, NbAs, TaAs and ScAs, but on r²SCAN's bands not in Fe₂VAl.", "Doping only moves the Fermi level in the static crystal's bands, which is crude at 10²¹ per cm³. Phonon drag and polarons are left out, and whether the crystal can be so doped or so heated isn't calculated."], "caution": "Some of these results are doubtful; see the notes after them.", "structure": {"cell": {"a": 4.324, "c": 6.914}, "sites": [["Sc", "2a", 0, 0, 0], ["Au", "2b", "1/3", "2/3", 0.1949], ["Ge", "2b", "1/3", "2/3", 0.7979]], "relaxed_in": "r²SCAN", "starting_structure": "a measured one from the Crystallography Open Database"}, "values": {"net_doping_per_cm3": [1e+18, 1e+19, 1e+20, 1e+21], "seebeck_coefficient_microvolt_per_K": {"300 K": [-6, -5, 4, 13], "600 K": [4, 5, 11, 31], "900 K": [13, 13, 18, 49]}, "seebeck_coefficient_with_scattering_by_density_of_states_microvolt_per_K": {"300 K": [68, 66, 48, -23], "600 K": [40, 39, 30, -29], "900 K": [26, 25, 19, -26]}, "seebeck_coefficient_by_axis_microvolt_per_K": {"a": {"300 K": [8, 8, 13, 8], "600 K": [20, 20, 23, 23], "900 K": [27, 27, 29, 39]}, "c": {"300 K": [-73, -71, -46, 32], "600 K": [-67, -65, -45, 63], "900 K": [-46, -44, -29, 85]}}, "conductivity_over_relaxation_time_1e18_per_ohm_m_s": {"300 K": [26, 26, 26, 55], "600 K": [32, 32, 33, 56], "900 K": [38, 38, 38, 57]}, "conductivity_over_relaxation_time_by_axis_1e18_per_ohm_m_s": {"a": {"300 K": [33, 33, 33, 65], "600 K": [39, 40, 41, 66], "900 K": [46, 46, 47, 66]}, "c": {"300 K": [13, 13, 12, 35], "600 K": [17, 17, 16, 36], "900 K": [22, 22, 22, 38]}}, "undoped_seebeck_coefficient_microvolt_per_K": {"300 K": -6, "600 K": 4, "900 K": 13}, "undoped_seebeck_coefficient_with_scattering_by_density_of_states_microvolt_per_K": {"300 K": 68, "600 K": 40, "900 K": 26}, "undoped_seebeck_coefficient_by_axis_microvolt_per_K": {"a": {"300 K": 8, "600 K": 20, "900 K": 27}, "c": {"300 K": -73, "600 K": -67, "900 K": -46}}, "undoped_conductivity_over_relaxation_time_1e18_per_ohm_m_s": {"300 K": 26, "600 K": 32, "900 K": 38}, "undoped_conductivity_over_relaxation_time_by_axis_1e18_per_ohm_m_s": {"a": {"300 K": 33, "600 K": 39, "900 K": 46}, "c": {"300 K": 13, "600 K": 17, "900 K": 22}}, "undoped_carriers_of_each_sign_per_cm3": {"300 K": 2e+20, "600 K": 2.8e+20, "900 K": 3.9e+20}, "fermi_level_below_the_valence_band_top_eV": {"300 K": [0.45, 0.45, 0.46, 0.83], "600 K": [0.5, 0.5, 0.52, 0.82], "900 K": [0.56, 0.56, 0.57, 0.8]}, "conductivity_mass_in_electron_masses": {"300 K": [0.24, 0.24, 0.25, 0.51], "600 K": [0.28, 0.28, 0.29, 0.51], "900 K": [0.33, 0.33, 0.34, 0.51]}, "seebeck_mass_in_electron_masses": {"300 K": [0.3, 0.3, 0.3, 0.44], "600 K": [0.31, 0.31, 0.31, 0.53], "900 K": [0.34, 0.34, 0.35, 0.58]}, "highest_power_factor_over_relaxation_time_1e10_W_per_m_K2_s": {"300 K": 1.1, "600 K": 5.5, "900 K": 14}, "doping_at_that_power_factor_per_cm3": {"300 K": 3e+20, "600 K": 1e+21, "900 K": 1e+21}, "seebeck_coefficient_at_that_power_factor_microvolt_per_K": {"300 K": 19, "600 K": 31, "900 K": 49}, "overlap_of_these_bands_eV": 0.42}, "ground_state": {"method": "r²SCAN", "program": "dft", "energy_above_hull_meV_per_atom": 0, "magnetic_order": "none"}, "notes_on_the_results": {"notes": ["The undoped crystal's own electrons and holes change the coefficient by 10 μV/K or more up to 10²⁰ per cm³ at 300 K, up to 10²⁰ at 600 K and up to 10²⁰ at 900 K, and the second set's often at heavier doping and lower temperature too. Those values, of which some even have their sign reversed, hang on the overlap, and on giving electrons and holes the same relaxation time. r²SCAN can close a real gap. HSE06 gives these bands no gap.", "The bands have an overlap of 0.42 eV, against an overlap of 0.38 eV without spin–orbit coupling. A narrow gap or an overlap can change much with the method, and these results with it.", "Within 0.3 eV of their top, the valence bands have maxima at Γ (one valley) and at Γ (one valley, 0.16 eV lower).", "If the real crystal has a gap, even HSE06 may leave it too narrow or closed, since the structure was relaxed without one, which can move the bonds that set it.", "The undoped values hang on the overlap, and the coefficient above all on the assumption that electrons and holes have the same relaxation time. At 300 K the two sets disagree even in its sign, so the bands alone don't settle it.", "The highest power factor is sought among the dopings of 10¹⁷ to 10²¹ per cm³ that give the coefficient the carriers' own sign, and leave the Fermi level within 0.5 eV of the overlap. At 600 and 900 K it is still rising at one of those limits. At 300, 600 and 900 K its coefficient is under 100 μV/K in size, so the carriers' own conduction of heat would leave a poor thermoelectric."]}, "run_times": {"this_property": ["r²SCAN+SOC single point with band energies, 4 runs (6 atoms, 600 k-points): from 19 s (bands at 48 k-points) to 40 s (bands at 199 k-points) on 16 vCPUs (AMD EPYC), summing to 2.3 min.", "BoltzTraP2, band interpolation and Boltzmann transport (6 atoms, 20 bands, 679 irreducible k-points): 73 s on 4 vCPUs (AMD EPYC).", "BoltzTraP2, band interpolation and search for valleys (6 atoms, 20 bands, 679 irreducible k-points): 51 s on 4 vCPUs (AMD EPYC).", "Together these used 45 vCPU-minutes."]}}